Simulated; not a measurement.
{"formula": "KNaThF6", "space_group": "P-3", "property": "lattice thermal conductivity", "of": {"temperature_K": 300}, "method": {"name": "the phonons' Boltzmann equation with three-phonon, four-phonon and isotope scattering, and wave-like tunnelling between branches, on forces from r²SCAN", "program": "The DFT code, phono3py 4.13 and FourPhonon 1.3, with our own scripts for the force constants", "known_error": "In our test of r²SCAN near 300 K on 7 crystals with such strongly damped phonons, it was typically a factor of 1.4 from the measured value, and mostly too low."}, "notes": ["The conductivity is a mean over directions, for the perfect lattice as it is at 0 K, whether or not that survives to this temperature.", "The force constants were fitted to the forces in 78 randomly displaced supercells, with Born charges found by perturbation theory with r²SCAN.", "The strongest bonds set the cubic forces' share, which says little of a loosely held atom.", "The carriers' medians are weighted by the heat that each mode carries, and that of the free path needn't be the product of the other two. These medians follow whichever modes still carry the heat, so more scattering can raise them.", "Branches are counted from the lowest at each wavevector.", "The phonons' mesh has 343 wavevectors, and a listed mode's share of the heat is that of all its equivalent wavevectors together. The modes nearest Γ also stand for the longer waves that the mesh misses, so their shares, and those of the lowest frequencies, depend on the mesh.", "Tunnelling between branches is in the conductivity, and is left out of the shares of the heat and of the medians.", "An element's sites are numbered in the order in which the structure lists them.", "Wavevectors q are in the reciprocal axes of the conventional cell.", "The vibrations are calculated without spin–orbit coupling, which can shift them with such heavy atoms.", "The remaining notes are on the crystal's structure and ground state.", "The gap of a halide in r²SCAN is typically 25 to 35% too narrow, by our tests.", "With spin–orbit coupling a gap in r²SCAN is usually too narrow, so it needn't be nearer the real one than the gap without."], "caution": "Some of these results are doubtful; see the notes after them.", "values": {"conductivity_W_per_m_K": 1.2, "conductivity_by_axis_W_per_m_K": {"a": 1.4, "b": 1.4, "c": 0.83}, "isotopically_pure_conductivity_W_per_m_K": 1.2, "conductivity_in_100_nm_grains_W_per_m_K": 1.1, "conductivity_by_axis_within_one_100_nm_grain_W_per_m_K": {"a": 1.2, "b": 1.2, "c": 0.73}, "frequency_below_which_heat_is_carried_in_100_nm_grains_cm-1": {"50%": 44, "90%": 233}, "percent_of_heat_by_the_lowest_three_branches_in_100_nm_grains": 67, "lattice_thermal_diffusivity_mm2_per_s": 0.47, "isochoric_heat_capacity_MJ_per_m3_K": 2.48, "heat_carriers": {"median_free_path_nm": 6.9, "median_speed_km_per_s": 1.8, "median_lifetime_ps": 4.1, "percent_of_heat_capacity_that_carries_half_the_heat": 1.0}, "frequency_below_which_heat_is_carried_cm-1": {"50%": 38, "90%": 216}, "percent_of_heat_by_frequency_cm-1": {"0 to 50": 59, "50 to 100": 16, "100 to 150": 10, "150 to 200": 4, "200 to 250": 3, "250 to 300": 1, "300 to 350": 2, "over 350": 5}, "percent_of_heat_by_branch": {"1": 21, "2": 30, "3": 20, "4": 1, "5": 2, "6": 1, "7 to 54": 25}, "modes_that_carry_the_most_heat": [{"branch": 3, "at": "q = (1/7, 0, 0)", "equivalent_wavevectors": 6, "frequency_cm-1": 33, "speed_km_per_s": 3.5, "lifetime_ps": 6.8, "percent_of_heat": 5.8}, {"branch": 1, "at": "q = (1/7, 0, 0)", "equivalent_wavevectors": 6, "frequency_cm-1": 16, "speed_km_per_s": 2.0, "lifetime_ps": 16, "percent_of_heat": 4.1}, {"branch": 2, "at": "q = (1/7, 0, 0)", "equivalent_wavevectors": 6, "frequency_cm-1": 18, "speed_km_per_s": 2.1, "lifetime_ps": 13, "percent_of_heat": 4.0}, {"branch": 3, "at": "q = (1/7, 0, 1/7)", "equivalent_wavevectors": 6, "frequency_cm-1": 38, "speed_km_per_s": 3.0, "lifetime_ps": 5.5, "percent_of_heat": 2.7}, {"branch": 3, "at": "q = (0, 0, 1/7)", "equivalent_wavevectors": 2, "frequency_cm-1": 21, "speed_km_per_s": 3.4, "lifetime_ps": 16, "percent_of_heat": 2.7}, {"branch": 2, "at": "q = (0, 1/7, 1/7)", "equivalent_wavevectors": 6, "frequency_cm-1": 22, "speed_km_per_s": 2.0, "lifetime_ps": 11, "percent_of_heat": 2.5}, {"branch": 2, "at": "q = (1/7, 0, 1/7)", "equivalent_wavevectors": 6, "frequency_cm-1": 21, "speed_km_per_s": 2.0, "lifetime_ps": 12, "percent_of_heat": 2.4}, {"branch": 1, "at": "q = (0, 1/7, 1/7)", "equivalent_wavevectors": 6, "frequency_cm-1": 22, "speed_km_per_s": 2.0, "lifetime_ps": 11, "percent_of_heat": 2.4}], "heat_capacity_weighted_anharmonic_linewidth_percent_of_frequency": 5.0, "cubic_forces_at_classical_thermal_displacements_percent_of_harmonic": 20, "four_phonon_percent_of_heat_carrying_phonons_scattering": 12, "tunnelling_percent_of_conductivity": 31}, "structure": {"cell": {"a": 6.288, "c": 7.864}, "sites": [["K", "2d", "1/3", "2/3", 0.1096], ["Na", "2c", 0, 0, 0.2657], ["Th", "2d", "1/3", "2/3", 0.6234], ["F", "6g", 0.0774, 0.3875, 0.4011], ["F", "6g", 0.1052, 0.381, 0.8247]], "relaxed_in": "r²SCAN", "starting_structure": "a measured one from the Crystallography Open Database"}, "ground_state": {"method": "r²SCAN", "program": "dft", "energy_above_hull_meV_per_atom": 0, "magnetic_order": "none"}, "notes_on_the_results": {"notes": ["The conductivity would be 10% higher without four-phonon scattering, and unchanged in the relaxation-time approximation.", "Our own correction for the longest sound waves, which phono3py's mesh samples poorly, gives 10% of the conductivity.", "The grains' walls are taken to scatter every phonon. The conductivity in grains includes 0.37 W/(m K) of tunnelling, which was calculated again with the walls' scattering added to the modes' widths. The values by axis within one grain include tunnelling.", "Tunnelling isn't calculated again for the mean values without four-phonon scattering and with one isotope of each element, but is held at 0.37 W/(m K).", "By the fitted force constants, the lowest optical mode at Γ is 84 cm⁻¹, moving the atoms mostly along c, with 85% of its kinetic energy on Na; and the lowest mode of the waves that double the cell, at A, is 29 cm⁻¹, moving the atoms mostly perpendicular to c, with 66% of its kinetic energy on Th and 25% on F (15% on F1 and 10% on F2). Under 40 cm⁻¹ the fit can be off by tens of cm⁻¹, and can hide a weak instability. A mode can be low because its atoms are heavy, so these shares needn't show which atom is held most loosely.", "At 300 K its phonons are strongly damped. Heat then also shifts their frequencies, which is left out, and can change the value by a third or more.", "A separate calculation of its harmonic spectrum, by frozen waves, found no imaginary mode at its own wavevectors."]}, "run_times": {"this_property": ["Drawing of randomly displaced supercells: 2 s on 4 vCPUs (AMD EPYC).", "r²SCAN single point, 76 runs: from 9 s (72 atoms, 4 k-points) to 30 s (90 atoms, 2×2×2 k-mesh) on 16 vCPUs (AMD EPYC), summing to 17 min.", "r²SCAN single point, 6 runs (54 atoms, 4 k-points): 22 to 25 s each on 4 vCPUs (AMD EPYC), summing to 2.4 min.", "r²SCAN DFPT permittivity and Born charges with their ground state (18 atoms, 36 k-points, further k-points of its own for the field's response): 12 s on 16 vCPUs (AMD EPYC).", "phono3py and FourPhonon, phonon Boltzmann transport with three-phonon scattering and randomly sampled four-phonon processes, after a fit of force constants to given forces (18 atoms, 343 three-phonon q-points): 6.0 min on 16 vCPUs (AMD EPYC).", "Together these used 6.4 vCPU-hours."]}}